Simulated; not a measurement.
{"series": "CN* → C* + N* on Ir(111)", "what_changes": "the layer that covers the face", "about": "These values are gathered from the members' own records, and the series may have further members that aren't given here. A pair of members is compared in the methods that have both. The methods disagree on it if two put it in opposite orders, each by more than any stated margin, and it's otherwise too close to tell if one is within that margin. Signs are counted likewise. A percentage is null where the mean size is within the margin. Agreement between methods doesn't show that they're right.", "quantities": [{"quantity": "the top above the reactants, in eV", "methods_and_checks": ["Plane-wave PAW DFT. rev-vdW-DF2 made the structures and vibrations, from starts that learned potentials proposed, and r²SCAN+rVV10, optB88-vdW and RPBE are single points on those structures. optB88-vdW is close kin to rev-vdW-DF2, so their agreement shows little. RPBE has no dispersion, so it binds large fragments too weakly, to the slab and to each other. A star marks what is adsorbed. Energies are electronic, with no zero-point energy unless they say so. PET-MAD ran with D3 dispersion. A covered cell keeps its whole layer, and no barrier to getting through that is counted. Against 15 barriers of small molecules on Ru, Rh, Ir and NiAl, derived from measurements (three are those of functionals that match molecular beams, one of them RPBE), the mean absolute error was 0.41 eV (46% of the mean size) in rev-vdW-DF2, 0.50 (55%) in r²SCAN+rVV10, 0.35 (39%) in optB88-vdW and 0.16 (18%) in RPBE. On average rev-vdW-DF2 put the 7 from the gas 0.56 eV (77%) too low, the 5 splittings on the surface 0.29 eV (31%) too low and the 3 recombinations 0.28 eV (22%) too high. In rev-vdW-DF2, 29 differences between them of over 0.2 eV (0.87 on average) were 58% off, and 86% had the right sign. So rev-vdW-DF2 missed our pass mark (0.2 eV and 25%, with differences under 50% off and 85% right in sign). RPBE met it. Trends between faces are barely tested. No measured case had a halogen, a precursor or a large ligand, or was on Mo or a silicide. That check is of clean faces. Among spectators only two values were checked, water's binding among O on Ru and CO's barrier to burning among O on Rh (with 0.44 of a layer, against the measured 0.5), and the mean absolute error was 0.18 eV (20% of the mean size) in rev-vdW-DF2, 0.33 (37%) in r²SCAN+rVV10, 0.18 (21%) in optB88-vdW and 0.27 (30%) in RPBE. These are too few for a pass."], "members": [{"member": "none", "rev-vdW-DF2": 1.51, "r²SCAN+rVV10": 1.57, "optB88-vdW": 1.66, "RPBE": 1.68}, {"member": "C*, 4 in the cell, or 3.9 a nm²", "note": "Its own record lists doubts. ", "rev-vdW-DF2": 2.2, "r²SCAN+rVV10": 2.25, "optB88-vdW": 2.4, "RPBE": 2.5}, {"member": "N*, 6 in the cell, or 5.8 a nm²", "note": "Its own record lists doubts.", "rev-vdW-DF2": 2.72, "r²SCAN+rVV10": 2.81, "optB88-vdW": 2.88, "RPBE": 3.01}, {"member": "CH*, 8 in the cell, or 7.8 a nm²", "note": "Its own record lists doubts.", "rev-vdW-DF2": 3.01, "r²SCAN+rVV10": 3.16, "optB88-vdW": 3.23, "RPBE": 3.4}], "agreement": {"margin": 0.05, "all methods but RPBE": {"on_each_member's_sign": {"agree": 4, "disagree": 0}, "on_each_pair's_order": {"agree": 6, "disagree": 0}}, "all methods": {"on_each_member's_sign": {"agree": 4, "disagree": 0}, "on_each_pair's_order": {"agree": 6, "disagree": 0}}, "r²SCAN+rVV10 against rev-vdW-DF2": {"on_each_member's_sign": {"agree": 4, "disagree": 0}, "on_each_pair's_order": {"agree": 6, "disagree": 0}, "mean_difference": 0.0875, "mean_absolute_difference_as_percent_of_the_mean_size": 3.7, "mean_absolute_difference_in_changes_between_members_as_percent_of_their_mean_size": 6.6}, "optB88-vdW against rev-vdW-DF2": {"on_each_member's_sign": {"agree": 4, "disagree": 0}, "on_each_pair's_order": {"agree": 6, "disagree": 0}, "mean_difference": 0.182, "mean_absolute_difference_as_percent_of_the_mean_size": 7.7, "mean_absolute_difference_in_changes_between_members_as_percent_of_their_mean_size": 5.0}, "RPBE against rev-vdW-DF2": {"on_each_member's_sign": {"agree": 4, "disagree": 0}, "on_each_pair's_order": {"agree": 6, "disagree": 0}, "mean_difference": 0.287, "mean_absolute_difference_as_percent_of_the_mean_size": 12.2, "mean_absolute_difference_in_changes_between_members_as_percent_of_their_mean_size": 13.3}}}]}